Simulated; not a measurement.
{"formula": "Cu2TeSe", "space_group": "R3m", "property": "optical response and colour of a metal", "method": {"name": "r²SCAN", "program": "dft", "known_error": "In our tests on 21 metals, its reflectance near 633 nm missed the measured one by 4 percentage points in the median, but by 19 to 28 in copper, TiN and AuAl₂, and in an earlier test by 38 in VN."}, "notes": ["The spectrum is that of independent particles, without local fields or spin–orbit coupling. The free electrons' damping isn't calculated, but taken as 0.1 eV. The transitions between bands are smeared by 0.1 eV, and their lifetimes, which would smooth peaks and dips, are left out.", "A reflectance is a flat surface's at normal incidence, and the colour is that of its mirror reflection in daylight. They and ε are means over polarisations. The film is free-standing and has that mean ε, and the sunlight is AM1.5G. The sphere is far smaller than the wavelength, and a value for a range is a mean over photon energy.", "r²SCAN puts the filled d bands of Cu too high, so any transitions from them begin too low, in a true metal by some tenths of an eV.", "The lowest plasmon is taken as the first energy at which ε₁ rises through zero with an ε₂ under 2, or under 5 if that zero is sharp. The strongest peak of energy loss can lie far higher."], "caution": "The crystal's structure or ground state is in some doubt; see the notes after the results.", "values": {"unscreened_plasma_energy_of_free_electrons_eV": 5.33, "least_unscreened_plasma_energy_over_polarisations_eV": 4.96, "polarisation_of_plasmon_and_onset": "none, as they are those of the mean ε", "lowest_plasmon_eV": 2.54, "interband_onset_eV": null, "width_of_clear_window_above_plasmon_eV": 0.0, "reflectance_percent": {"450 nm": 17, "550 nm": 72, "633 nm": 81, "650 nm": 83}, "permittivity_at_633_nm": {"ε1": -5.8, "ε2": 1.8}, "interband_ε2": {"0.5 eV": 33, "0.75 eV": 23, "1 eV": 10, "1.25 eV": 5.0, "1.5 eV": 3.0, "2 eV": 1.4, "3 eV": 1.7, "5 eV": 6.4}, "plasmonic_quality_−ε1/ε2_at_633_nm": 3.2, "colour_CIELAB": {"L*": 85, "a*": 0, "b*": 60, "C*": 60}, "sunlight_absorbed_by_an_opaque_piece_percent": 29, "daylight_through_a_10_nm_film_percent": 83, "width_of_hyperbolic_range_eV": 0.0, "absorption_of_a_small_sphere_in_water_um2_per_um3": {"400 to 700 nm": 56, "700 to 1350 nm": 4.3}, "mean_interband_ε2_from_800_to_2500_nm": 13}, "structure": {"cell": {"a": 3.966, "c": 19.711}, "sites": [["Cu", "3a", 0, 0, 0], ["Cu", "3a", 0, 0, 0.4838], ["Te", "3a", 0, 0, 0.6133], ["Se", "3a", 0, 0, 0.1182]], "relaxed_in": "r²SCAN", "starting_structure": "a calculated one from the Alexandria database"}, "ground_state": {"method": "r²SCAN", "program": "dft", "energy_above_hull_meV_per_atom": 30, "magnetic_order": "none"}, "notes_on_the_results": {"notes": ["The free electrons' plasma energy is 5.33 eV (5.5 across c and 5.0 along c). With the transitions between bands, the lowest plasmon lies at 2.54 eV, where the mean ε₁ rises through zero and ε₂, with the free electrons' part, is 1.6. By axis, the lowest plasmons are: 2.59 eV across c and 2.47 eV along c.", "Up to 8 eV, the mean ε₂ of the transitions between bands has local peaks of 2.4 at 2.8 eV and 13 at 5.4 eV. It is already over 1 at 0.3 eV, the lowest energy that is looked at, so no onset is given. But it falls under 1 higher up. Counting only energies below 5 eV, it stays there longest from 3.20 eV, and that stretch ends at 3.51 eV. It is over 1 at the plasmon, so no clear window, in which it would stay under 1, opens there.", "At 633 nm, depending on the polarisation, it reflects 82% across c and 79% along c, a contrast of 4 points by the unrounded values.", "Between 0.5 and 5 eV, a small sphere of it in water absorbs with its most prominent peak at 2.20 eV, where its cross-section for each volume is 176 μm² per μm³ and ε is −3.6 + 1.2i for the polarisation that absorbs most. The sphere's plasmon needs ε₁ near −3.5 and a small ε₂.", "From 6.40 eV to 6.77 eV, ε₁ is negative for one polarisation and positive for another, and that is the widest of several such stretches. But to count as hyperbolic it has to be larger in size than ε₂ in both, and no such range is 0.05 eV wide. Within that stretch it comes nearest at 6.43 eV, where ε is −0.23 + 5.4i across c and 0.23 + 4.8i along c.", "The remaining notes are on the crystal's structure and ground state.", "Another structure of this formula, one from Alexandria in space group I-42d, lies 5 meV per atom below the crystal."]}, "run_times": {"this_property": ["r²SCAN single point with independent-particle optics (4 atoms, 864 k-points, 62 bands, k·p interpolation between the k-points): 51 s on 4 vCPUs (AMD EPYC)."]}}